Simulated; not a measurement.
{"formula": "RhPt2Cu", "space_group": "I4/mmm", "property": "orbital make-up of the electronic states", "method": {"name": "r²SCAN, with Löwdin's projections of the states", "program": "our DFT code", "known_error": "In our tests on 61 crystals, our DFT code and VASP agreed within 0.05 eV on a centre and 1 point on a share nine times in ten, but another choice of orbitals often changes a share by 10 to 60% of itself, and typically moves a centre by 0.1 eV, or by 0.3 for an early metal's d and 0.7 for a metal's p."}, "notes": ["Our DFT code projects the states on free atoms' orbitals, made orthogonal by Löwdin's method, and our own script averages over energy, so counts and shares are approximate.", "A shell's centre is the mean energy of the middle 80% of its filled states, over all its element's atoms, and its marks are the means around their 10% and 90% points. Its count includes its share of the bonds, so a formally empty shell has one too.", "Energies are from the Fermi level, and states are counted down to −12 eV. A shell may have gaps between its marks, so its centre is a mean and needn't be a level. Weight in a distant band can pull a mark far out, and the centre too.", "Densities of states are of both spins, and are converged to about 5%, except beside narrow peaks and in dips. Those at the Fermi level are averaged over about 0.1 eV, so beside a steep edge they take in its tail.", "The rest of the states lies in shells that aren't named, such as most elements' outer s, or in no orbital, as between the atoms. Most metals' empty p shells aren't projected on, so their neighbours' counts and shares take in part of that weight.", "These states are calculated without spin–orbit coupling, which would split Pt 5d."], "caution": "The crystal's structure or ground state is in some doubt; see the notes after the results.", "structure": {"cell": {"a": 3.838, "c": 7.622}, "sites": [["Rh", "2a", 0, 0, 0], ["Pt", "4d", 0, 0.5, 0.25], ["Cu", "2b", 0, 0, 0.5]], "relaxed_in": "r²SCAN", "starting_structure": "a calculated one from the Alexandria database"}, "values": {"filled_shells": {"Rh 4d": {"electrons_per_atom": 8.3, "centre_eV": -2.7, "lower_mark_eV": -5.6, "upper_mark_eV": -0.5}, "Pt 5d": {"electrons_per_atom": 8.9, "centre_eV": -3.71, "lower_mark_eV": -6.0, "upper_mark_eV": -1.0}, "Cu 3d": {"electrons_per_atom": 9.7, "centre_eV": -2.45, "lower_mark_eV": -4.3, "upper_mark_eV": -1.0}}, "states_at_the_fermi_level_per_eV_per_atom": 1.01, "mean_states_per_eV_per_atom_in_ranges_from_the_fermi_level": {"−1.5 to 0 eV": 1.32, "−0.3 to 0 eV": 0.87, "0 to 0.3 eV": 1.13, "0 to 1.5 eV": 0.59}, "shares_at_the_fermi_level_percent": {"Pt 5d": 46, "Rh 4d": 43, "Cu 3d": 6, "the rest": 5}, "states_at_the_fermi_level_per_eV_per_atom_of_its_element": {"Rh 4d": 1.74, "Pt 5d": 0.93, "Cu 3d": 0.24}}, "ground_state": {"method": "r²SCAN", "program": "our DFT code", "energy_above_hull_meV_per_atom": 29, "magnetic_order": "ferromagnetic", "kind_of_order_is_decided_in_this_method": false}, "notes_on_the_results": {"notes": ["Within 1.5 eV of the Fermi level the density of states, per eV and atom and averaged over about 0.1 eV, is highest (1.85) at −1.15 eV. Within 1.5 eV of the Fermi level it is lowest (0.25) at the upper end of that range.", "The remaining notes are on the crystal's structure and ground state.", "The crystal lies 29 meV per atom above another structure of this formula, one from Alexandria in space group Cmmm.", "The magnetic order is undecided, since the lowest states are too close to rank with confidence. DFT often gives a metal weak moments that the real one lacks, so this one's may not be real.", "The moments vanish in a run with spin–orbit coupling, so the magnetic order that is given may exist only without it."]}, "run_times": {"this_property": ["Our DFT code, r²SCAN single point with density of states, 2 runs (4 atoms, 19×19×19 k-mesh for the density of states, spin-polarised): 13 s (10×10×10 k-mesh) and 45 s (16×16×16 k-mesh) on 16 vCPUs."]}}